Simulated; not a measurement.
{"series": "CH3CHCH* → CH2CHCH* + H*, on the clean faces of conductors", "what_changes": "the face", "about": "These values are gathered from the members' own records, and the series may have further members that aren't given here. A pair of members is compared in the methods that have both. The methods disagree on it if two put it in opposite orders, each by more than any stated margin, and it's otherwise too close to tell if one is within that margin. Signs are counted likewise. A percentage is null where the mean size is within the margin. Agreement between methods doesn't show that they're right.", "quantities": [{"quantity": "the reaction's energy, in eV", "methods_and_checks": ["Plane-wave PAW DFT. rev-vdW-DF2 made the structures and vibrations, from starts that learned potentials proposed, and r²SCAN+rVV10, optB88-vdW and RPBE are single points on those structures. optB88-vdW is close kin to rev-vdW-DF2, so their agreement shows little, and RPBE has no dispersion, so it binds large fragments too weakly. A star marks what is adsorbed. Each fragment is alone in its cell on a clean face, where a film that grows is crowded and rough. Energies are electronic, with no zero-point energy unless they say so. Against 9 binding energies of H, O and small molecules on Ru, Rh and Ir, derived from measurements, the mean absolute error was 0.33 eV (29% of the mean size) in rev-vdW-DF2, 0.49 (43%) in r²SCAN+rVV10, 0.33 (29%) in optB88-vdW and 0.29 (25%) in RPBE. In rev-vdW-DF2, all of them were too strong. RPBE's error is mostly that of NH₃ and two alkanes, which it binds too weakly or not at all. In rev-vdW-DF2, 7 differences between them of over 0.2 eV (0.61 on average) were 25% off, and 100% had the right sign. So rev-vdW-DF2 missed our pass mark (0.2 eV and 25%, with differences under 50% off and 85% right in sign). Trends between faces are barely tested. No measured case had a halogen, a precursor or a large ligand, or was on Mo or a compound."], "members": [{"member": "C54-TiSi₂(111)", "rev-vdW-DF2": 0.12, "r²SCAN+rVV10": 0.15, "optB88-vdW": 0.15, "RPBE": 0.32}, {"member": "C54-TiSi₂(131)", "rev-vdW-DF2": 0.1, "r²SCAN+rVV10": 0.14, "optB88-vdW": 0.08, "RPBE": 0.13}, {"member": "CoAl(110)", "rev-vdW-DF2": -0.1, "r²SCAN+rVV10": -0.17, "optB88-vdW": 0.01, "RPBE": 0.12}, {"member": "CoSi₂(110)", "rev-vdW-DF2": 0.06, "r²SCAN+rVV10": -0.14, "optB88-vdW": 0.11, "RPBE": 0.26}, {"member": "CoSi₂(111)", "rev-vdW-DF2": 0.2, "r²SCAN+rVV10": 0.07, "optB88-vdW": 0.24, "RPBE": 0.31}, {"member": "Cu(111)", "rev-vdW-DF2": 0.47, "r²SCAN+rVV10": 0.26, "optB88-vdW": 0.57, "RPBE": 0.77}, {"member": "HfN(100)", "rev-vdW-DF2": -0.15, "r²SCAN+rVV10": -0.45, "optB88-vdW": -0.27, "RPBE": -0.04}, {"member": "Ir(100)", "rev-vdW-DF2": -0.63, "r²SCAN+rVV10": -0.77, "optB88-vdW": -0.55, "RPBE": -0.39}, {"member": "IrAl(110)", "rev-vdW-DF2": 0.05, "r²SCAN+rVV10": 0.04, "optB88-vdW": 0.06, "RPBE": 0.19}, {"member": "IrSi(011)", "rev-vdW-DF2": -0.21, "r²SCAN+rVV10": -0.34, "optB88-vdW": -0.2, "RPBE": -0.04}, {"member": "MnP-type RhSi(011)", "rev-vdW-DF2": -0.1, "r²SCAN+rVV10": -0.2, "optB88-vdW": -0.06, "RPBE": 0.28}, {"member": "Mo₅Si₃(110)", "rev-vdW-DF2": -0.06, "r²SCAN+rVV10": -0.15, "optB88-vdW": -0.01, "RPBE": 0.1}, {"member": "NiAl(100)", "rev-vdW-DF2": -0.44, "r²SCAN+rVV10": -0.41, "optB88-vdW": -0.5, "RPBE": -0.34}, {"member": "NiAl(110)", "rev-vdW-DF2": 0.26, "r²SCAN+rVV10": 0.14, "optB88-vdW": 0.33, "RPBE": 0.5}, {"member": "NiSi(010)", "rev-vdW-DF2": -0.14, "r²SCAN+rVV10": -0.3, "optB88-vdW": -0.14, "RPBE": 0.03}, {"member": "NiSi(111)", "rev-vdW-DF2": 0.13, "r²SCAN+rVV10": 0.01, "optB88-vdW": 0.13, "RPBE": 0.18}, {"member": "NiSi₂(111)", "rev-vdW-DF2": 0.1, "r²SCAN+rVV10": -0.04, "optB88-vdW": 0.08, "RPBE": 0.33}, {"member": "Ni₂Al₃(10-11)", "rev-vdW-DF2": -0.33, "r²SCAN+rVV10": -0.36, "optB88-vdW": -0.37, "RPBE": -0.4}, {"member": "PtSi(011)", "rev-vdW-DF2": -0.65, "r²SCAN+rVV10": -0.9, "optB88-vdW": -0.62, "RPBE": -0.51}, {"member": "Rh(100)", "rev-vdW-DF2": -0.37, "r²SCAN+rVV10": -0.48, "optB88-vdW": -0.33, "RPBE": -0.15}, {"member": "RhAl(110)", "rev-vdW-DF2": 0.27, "r²SCAN+rVV10": 0.17, "optB88-vdW": 0.32, "RPBE": 0.49}, {"member": "RuAl(100)", "rev-vdW-DF2": 0.1, "r²SCAN+rVV10": 0.31, "optB88-vdW": 0.05, "RPBE": 0.32}, {"member": "TaSi₂(10-12)", "rev-vdW-DF2": 0.0, "r²SCAN+rVV10": -0.2, "optB88-vdW": 0.12, "RPBE": 0.23}, {"member": "TiN(100)", "rev-vdW-DF2": 1.07, "r²SCAN+rVV10": 0.85, "optB88-vdW": 0.97, "RPBE": 1.1}, {"member": "hexagonal MoSi₂(10-11)", "rev-vdW-DF2": 0.02, "r²SCAN+rVV10": -0.12, "optB88-vdW": 0.0, "RPBE": 0.18}, {"member": "tetragonal MoSi₂(112)", "rev-vdW-DF2": -0.37, "r²SCAN+rVV10": -0.49, "optB88-vdW": -0.28, "RPBE": 0.08}, {"member": "tetragonal WSi₂(112)", "rev-vdW-DF2": -0.39, "r²SCAN+rVV10": -0.56, "optB88-vdW": -0.29, "RPBE": 0.08}, {"member": "δ-Ni₂Si(100)", "rev-vdW-DF2": 0.38, "r²SCAN+rVV10": 0.34, "optB88-vdW": 0.46, "RPBE": 0.56}, {"member": "η₂-CuAl(001)", "rev-vdW-DF2": -0.04, "r²SCAN+rVV10": 0.07, "optB88-vdW": -0.14, "RPBE": 0.11}, {"member": "θ-CuAl₂(001)", "rev-vdW-DF2": 0.57, "r²SCAN+rVV10": 0.55, "optB88-vdW": 0.54, "RPBE": 0.59}], "agreement": {"margin": 0.05, "all methods but RPBE": {"on_each_member's_sign": {"agree": 20, "disagree": 3, "too_close_to_tell": 7}, "on_each_pair's_order": {"agree": 341, "disagree": 27, "too_close_to_tell": 67}}, "all methods": {"on_each_member's_sign": {"agree": 14, "disagree": 9, "too_close_to_tell": 7}, "on_each_pair's_order": {"agree": 311, "disagree": 47, "too_close_to_tell": 77}}, "r²SCAN+rVV10 against rev-vdW-DF2": {"on_each_member's_sign": {"agree": 23, "disagree": 1, "too_close_to_tell": 6}, "on_each_pair's_order": {"agree": 359, "disagree": 14, "too_close_to_tell": 62}, "mean_difference": -0.0967, "mean_absolute_difference_as_percent_of_the_mean_size": 47.5, "mean_absolute_difference_in_changes_between_members_as_percent_of_their_mean_size": 30.4}, "optB88-vdW against rev-vdW-DF2": {"on_each_member's_sign": {"agree": 23, "disagree": 0, "too_close_to_tell": 7}, "on_each_pair's_order": {"agree": 374, "disagree": 5, "too_close_to_tell": 56}, "mean_difference": 0.018, "mean_absolute_difference_as_percent_of_the_mean_size": 21.1, "mean_absolute_difference_in_changes_between_members_as_percent_of_their_mean_size": 18.8}, "RPBE against rev-vdW-DF2": {"on_each_member's_sign": {"agree": 18, "disagree": 5, "too_close_to_tell": 7}, "on_each_pair's_order": {"agree": 349, "disagree": 14, "too_close_to_tell": 72}, "mean_difference": 0.182, "mean_absolute_difference_as_percent_of_the_mean_size": 71.2, "mean_absolute_difference_in_changes_between_members_as_percent_of_their_mean_size": 32.5}}}, {"quantity": "the barrier, as the rise from the reactants to the highest of them, the top and the products, in eV", "methods_and_checks": ["Plane-wave PAW DFT. rev-vdW-DF2 made the structures and vibrations, from starts that learned potentials proposed, and r²SCAN+rVV10, optB88-vdW and RPBE are single points on those structures. optB88-vdW is close kin to rev-vdW-DF2, so their agreement shows little, and RPBE has no dispersion, so it binds large fragments too weakly. A star marks what is adsorbed. Each fragment is alone in its cell on a clean face, where a film that grows is crowded and rough. Energies are electronic, with no zero-point energy unless they say so. Against 15 barriers of small molecules on Ru, Rh, Ir and NiAl, derived from measurements (three are those of functionals that match molecular beams, one of them RPBE), the mean absolute error was 0.41 eV (46% of the mean size) in rev-vdW-DF2, 0.50 (55%) in r²SCAN+rVV10, 0.35 (39%) in optB88-vdW and 0.16 (18%) in RPBE. On average rev-vdW-DF2 put the 7 from the gas 0.56 eV (77%) too low, the 5 splittings on the surface 0.29 eV (31%) too low and the 3 recombinations 0.28 eV (22%) too high. In rev-vdW-DF2, 29 differences between them of over 0.2 eV (0.87 on average) were 58% off, and 86% had the right sign. So rev-vdW-DF2 missed our pass mark (0.2 eV and 25%, with differences under 50% off and 85% right in sign). RPBE met it. Trends between faces are barely tested. No measured case had a halogen, a precursor or a large ligand, or was on Mo or a silicide."], "members": [{"member": "C54-TiSi₂(111)", "rev-vdW-DF2": 1.24, "r²SCAN+rVV10": 1.33, "optB88-vdW": 1.31, "RPBE": 1.42}, {"member": "C54-TiSi₂(131)", "rev-vdW-DF2": 0.32, "r²SCAN+rVV10": 0.33, "optB88-vdW": 0.34, "RPBE": 0.37}, {"member": "CoAl(110)", "note": "The top has a moment, but r²SCAN+rVV10 would make the whole slab a magnet. So that method ran without spin, and its energy includes rev-vdW-DF2's change with spin, of -0.01 eV. The top has a moment in RPBE that differs from rev-vdW-DF2's by over 2 μB, so that energy may include the slab's own magnetism.", "rev-vdW-DF2": 0.91, "r²SCAN+rVV10": 0.93, "optB88-vdW": 1.01, "RPBE": 1.0}, {"member": "CoSi₂(110)", "rev-vdW-DF2": 0.91, "r²SCAN+rVV10": 0.87, "optB88-vdW": 1.0, "RPBE": 1.1}, {"member": "CoSi₂(111)", "rev-vdW-DF2": 1.25, "r²SCAN+rVV10": 1.35, "optB88-vdW": 1.26, "RPBE": 1.29}, {"member": "Cu(111)", "rev-vdW-DF2": 1.16, "r²SCAN+rVV10": 1.1, "optB88-vdW": 1.24, "RPBE": 1.42}, {"member": "HfN(100)", "rev-vdW-DF2": 1.17, "r²SCAN+rVV10": 1.07, "optB88-vdW": 1.17, "RPBE": 1.4}, {"member": "Ir(100)", "rev-vdW-DF2": 0.39, "r²SCAN+rVV10": 0.43, "optB88-vdW": 0.45, "RPBE": 0.55}, {"member": "IrAl(110)", "rev-vdW-DF2": 0.97, "r²SCAN+rVV10": 0.98, "optB88-vdW": 0.99, "RPBE": 1.06}, {"member": "IrSi(011)", "rev-vdW-DF2": 0.98, "r²SCAN+rVV10": 1.05, "optB88-vdW": 0.95, "RPBE": 1.01}, {"member": "MnP-type RhSi(011)", "rev-vdW-DF2": 0.94, "r²SCAN+rVV10": 0.97, "optB88-vdW": 0.95, "RPBE": 1.23}, {"member": "Mo₅Si₃(110)", "rev-vdW-DF2": 1.15, "r²SCAN+rVV10": 1.11, "optB88-vdW": 1.24, "RPBE": 1.29}, {"member": "NiAl(100)", "rev-vdW-DF2": 0.98, "r²SCAN+rVV10": 1.03, "optB88-vdW": 1.02, "RPBE": 1.08}, {"member": "NiAl(110)", "rev-vdW-DF2": 1.28, "r²SCAN+rVV10": 1.28, "optB88-vdW": 1.36, "RPBE": 1.43}, {"member": "NiSi(010)", "rev-vdW-DF2": 0.87, "r²SCAN+rVV10": 0.87, "optB88-vdW": 0.96, "RPBE": 1.02}, {"member": "NiSi(111)", "rev-vdW-DF2": 1.48, "r²SCAN+rVV10": 1.51, "optB88-vdW": 1.6, "RPBE": 1.65}, {"member": "NiSi₂(111)", "rev-vdW-DF2": 1.08, "r²SCAN+rVV10": 1.12, "optB88-vdW": 1.11, "RPBE": 1.36}, {"member": "Ni₂Al₃(10-11)", "rev-vdW-DF2": 1.07, "r²SCAN+rVV10": 1.07, "optB88-vdW": 1.13, "RPBE": 1.17}, {"member": "PtSi(011)", "rev-vdW-DF2": 0.83, "r²SCAN+rVV10": 0.81, "optB88-vdW": 0.86, "RPBE": 1.03}, {"member": "Rh(100)", "rev-vdW-DF2": 0.28, "r²SCAN+rVV10": 0.24, "optB88-vdW": 0.35, "RPBE": 0.44}, {"member": "RhAl(110)", "rev-vdW-DF2": 1.02, "r²SCAN+rVV10": 1.03, "optB88-vdW": 1.06, "RPBE": 1.23}, {"member": "RuAl(100)", "rev-vdW-DF2": 1.35, "r²SCAN+rVV10": 1.37, "optB88-vdW": 1.46, "RPBE": 1.69}, {"member": "TaSi₂(10-12)", "rev-vdW-DF2": 1.3, "r²SCAN+rVV10": 1.45, "optB88-vdW": 1.38, "RPBE": 1.64}, {"member": "TiN(100)", "rev-vdW-DF2": 1.32, "r²SCAN+rVV10": 1.33, "optB88-vdW": 1.4, "RPBE": 1.53}, {"member": "hexagonal MoSi₂(10-11)", "rev-vdW-DF2": 1.22, "r²SCAN+rVV10": 1.32, "optB88-vdW": 1.2, "RPBE": 1.25}, {"member": "tetragonal MoSi₂(112)", "rev-vdW-DF2": 0.67, "r²SCAN+rVV10": 0.67, "optB88-vdW": 0.73, "RPBE": 1.02}, {"member": "tetragonal WSi₂(112)", "rev-vdW-DF2": 0.68, "r²SCAN+rVV10": 0.66, "optB88-vdW": 0.75, "RPBE": 1.04}, {"member": "δ-Ni₂Si(100)", "rev-vdW-DF2": 0.81, "r²SCAN+rVV10": 0.76, "optB88-vdW": 0.94, "RPBE": 1.04}, {"member": "η₂-CuAl(001)", "rev-vdW-DF2": 1.09, "r²SCAN+rVV10": 1.17, "optB88-vdW": 1.11, "RPBE": 1.22}, {"member": "θ-CuAl₂(001)", "rev-vdW-DF2": 1.22, "r²SCAN+rVV10": 1.28, "optB88-vdW": 1.23, "RPBE": 1.29}], "agreement": {"margin": 0.05, "all methods but RPBE": {"on_each_member's_sign": {"agree": 30, "disagree": 0}, "on_each_pair's_order": {"agree": 348, "disagree": 6, "too_close_to_tell": 81}}, "all methods": {"on_each_member's_sign": {"agree": 30, "disagree": 0}, "on_each_pair's_order": {"agree": 313, "disagree": 25, "too_close_to_tell": 97}}, "r²SCAN+rVV10 against rev-vdW-DF2": {"on_each_member's_sign": {"agree": 30, "disagree": 0}, "on_each_pair's_order": {"agree": 369, "disagree": 3, "too_close_to_tell": 63}, "mean_difference": 0.0183, "mean_absolute_difference_as_percent_of_the_mean_size": 4.3, "mean_absolute_difference_in_changes_between_members_as_percent_of_their_mean_size": 18.6}, "optB88-vdW against rev-vdW-DF2": {"on_each_member's_sign": {"agree": 30, "disagree": 0}, "on_each_pair's_order": {"agree": 371, "disagree": 1, "too_close_to_tell": 63}, "mean_difference": 0.054, "mean_absolute_difference_as_percent_of_the_mean_size": 5.7, "mean_absolute_difference_in_changes_between_members_as_percent_of_their_mean_size": 14.3}, "RPBE against rev-vdW-DF2": {"on_each_member's_sign": {"agree": 30, "disagree": 0}, "on_each_pair's_order": {"agree": 341, "disagree": 10, "too_close_to_tell": 84}, "mean_difference": 0.178, "mean_absolute_difference_as_percent_of_the_mean_size": 17.8, "mean_absolute_difference_in_changes_between_members_as_percent_of_their_mean_size": 34.1}}}]}